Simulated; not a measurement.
{"fragment": "BHCl", "formula": "BHCl", "face": "Cu(111)", "about": "Part of a network of reactions for the thermal atomic layer deposition of Cu on itself. The slab was cut from the crystal at rev-vdW-DF2's lattice (a = 3.608 Å), and is 6.2 Å thick, with its lowest 50% of atoms held. In rev-vdW-DF2's tests of this slab with Cl, CO and an adatom, a finer k-mesh than the energies' moved an energy of adsorption by up to 0.02 eV (1.4%), a wider cell (where the site was the same) by 0.03 eV (2.2%), and more held layers by 0.04 eV (3.0%), where the percentages are of those energies' mean size.", "method": "Plane-wave PAW DFT. rev-vdW-DF2 made the structures and vibrations, from starts that learned potentials proposed, and r²SCAN+rVV10, optB88-vdW and RPBE are single points on those structures. optB88-vdW is close kin to rev-vdW-DF2, so their agreement shows little, and RPBE has no dispersion, so it binds large fragments too weakly. A star marks what is adsorbed. Each fragment is alone in its cell on a clean face, where a film that grows is crowded and rough. Energies are electronic, with no zero-point energy unless they say so. The slab is Cu64, with its lowest 32 atoms held, in a cell of 0.90 nm² by 22.5 Å, with a dipole correction. Its k-mesh is 2×2 shifted for structures and 4×4 shifted for energies, which are extrapolated from a Gaussian smearing of 0.2 eV. Each energy had a search for lower electronic states. rev-vdW-DF2's also tested for a magnet, and the other methods have spin only where it found one. Free molecules and solids were relaxed in rev-vdW-DF2 too, in cells and meshes of their own, and each method has one cutoff for them and the slab. Atoms count as bonded within 1.22 times the sum of their covalent radii plus 0.1 Å, and hollows of different stacking aren't told apart. Wavenumbers are with the slab held still, so by the reduced mass the stretch of a bond to one of its atoms is too low, by up to about half where that atom is much the lighter.", "search": "The learned potential PET-MAD relaxed 40 starts, which were made by docking it at random sites. It then tried 16 changes to the lowest. Another learned potential relaxed 96 more starts. DFT relaxed 2 of the proposed structures.", "known_errors": ["Against 9 binding energies of H, O and small molecules on Ru, Rh and Ir, derived from measurements, the mean absolute error was 0.33 eV (29% of the mean size) in rev-vdW-DF2, 0.49 (43%) in r²SCAN+rVV10, 0.33 (29%) in optB88-vdW and 0.29 (25%) in RPBE. In rev-vdW-DF2, all of them were too strong. RPBE's error is mostly that of NH₃ and two alkanes, which it binds too weakly or not at all. In rev-vdW-DF2, 7 differences between them of over 0.2 eV (0.61 on average) were 25% off, and 100% had the right sign. So rev-vdW-DF2 missed our pass mark (0.2 eV and 25%, with differences under 50% off and 85% right in sign). Trends between faces are barely tested. No measured case had a halogen, a precursor or a large ligand, or was on Mo or a compound.", "A random 75 early fragments were searched again, about three times as hard and from another seed. In rev-vdW-DF2 that found a state over 0.1 eV lower (3% of a mean formation energy) in 6 of them, by at most 0.8 eV. The larger ones among them had had about 50 to 65 starts on PET-MAD, where later ones have 112."], "formation_energy_eV": {"reaction": "BH3(g) + HCl(g) → BHCl* + 1.5 H2(g)", "rev-vdW-DF2": -1.45, "r²SCAN+rVV10": -1.67, "optB88-vdW": -1.36, "RPBE": -0.85, "range": "0.82 eV, 62% of their mean size (0.31 eV without RPBE)", "signs": "agree"}, "in_rev-vdW-DF2": {"bonded": "B to 3 Cu; H to 1 Cu", "bonds_to_the_slab_Å": {"B1–Cu(s)": [2.06, 2.11, 2.14], "H2–Cu(s)": [1.72]}, "own_bonds_Å": {"B1–H2": 1.28, "B1–Cl3": 1.77}, "bader_charge_e": -0.22, "bader_charges_e": {"B1": 0.92, "H2": -0.48, "Cl3": -0.65}, "work_function_eV": {"clean": 5.02, "with_it": 5.1}, "d_band_centre_of_the_bonded_atoms_when_clean_eV": -2.44, "largest_move_of_a_slab_atom_Å": 0.08, "wavenumbers_cm-1": "45 70 189 219 358 453 820 1245 1927", "structure_Å": "B1 0.00 0.00 1.53; H2 -0.05 -1.26 1.78; Cl3 0.03 0.86 3.08; Cu(s) -0.04 -1.44 0.07; Cu(s) -1.30 0.82 0.05; Cu(s) 1.24 0.82 0.03"}, "run_times": ["a search for a fragment's poses with the learned potential PET-MAD (67 atoms): 117 s on 16 vCPUs (AMD EPYC).", "relaxations with a learned potential, and not DFT (67 atoms): 9 s on one shared H100.", "rev-vdW-DF2 relaxation of a slab, 3 runs (64 to 67 atoms): 33 to 154 s each on 16 vCPUs (AMD EPYC, Intel Xeon).", "rev-vdW-DF2 single point on a slab, with a search for lower electronic states, 3 runs (64 to 67 atoms): 61 to 831 s each on 16 vCPUs (AMD EPYC, Intel Xeon).", "r²SCAN+rVV10 single point on a slab, with a search for lower electronic states, 2 runs (64 to 67 atoms): 156 to 402 s each on 16 vCPUs (AMD EPYC).", "optB88-vdW single point on a slab, with a search for lower electronic states, 2 runs (64 to 67 atoms): 49 to 51 s each on 16 vCPUs (AMD EPYC).", "RPBE single point on a slab, with a search for lower electronic states, 2 runs (64 to 67 atoms): 42 to 49 s each on 16 vCPUs (AMD EPYC).", "rev-vdW-DF2 force constants of an adsorbate by finite differences in the DFT code (67 atoms): 193 s on 16 vCPUs (AMD EPYC)."]}